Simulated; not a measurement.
{"formula": "Rb4AmO4", "space_group": "C2/m", "property": "plasma frequency and Fermi velocity", "method": {"name": "r²SCAN", "program": "The DFT code and BoltzTraP2 26.3.1", "known_error": "In our tests on 28 metals, its plasma frequencies missed the measured ones by 13% in the median and were mostly too high, most of all in the magnets Fe and FeSn, at 1.7 and 2.6 times the measured."}, "notes": ["BoltzTraP2 interpolated the bands from 850 irreducible k-points. The sums over the Fermi surface are at 300 K, without spin–orbit coupling. The plasma frequency is Drude's, unscreened. All electrons are taken to have one mean free path λ, which isn't calculated. Correlations that make electrons heavier are left out.", "In reality an actinide's 5f bands are much changed by spin–orbit coupling and by correlation, which are left out, so these figures are only a rough guide wherever those bands reach the Fermi level.", "These are the figures of the magnetic order that is given, and can change much with that order.", "The remaining notes are on the crystal's structure and ground state.", "Nearly all the compounds of Am from which the hull is built are copies of like elements' compounds, so a missing competing phase is likelier than usual.", "A partly filled 5f shell has several states in r²SCAN, and a calculation can end in one that is up to 0.1 eV per atom above the lowest, with another gap and another ranking of the magnetic orders. In our tests against measurement, r²SCAN bound trivalent americium too weakly, by about 0.8 eV for each Am atom, and tetravalent by 0.4. So it can make americium divalent where it really isn't.", "r²SCAN can give a metal moments that are too large, or that the real one lacks, and can choose the wrong order."], "caution": "Some of these results are doubtful; see the notes after them.", "values": {"plasma_frequency_eV": 0.2, "rms_fermi_velocity_1e5_m_per_s": 1.31, "resistivity_times_mean_free_path_1e-16_ohm_m2": null, "lowest_plasma_frequency_eV": 0.1, "highest_plasma_frequency_eV": 0.32, "resistivity_times_mean_free_path_along_best_axis_1e-16_ohm_m2": 764, "resistivity_times_mean_free_path_along_worst_axis_1e-16_ohm_m2": null, "spin_polarisation_of_current_percent": 81}, "structure": {"cell": {"a": 13.116, "b": 3.715, "c": 9.395, "beta": 121.31}, "sites": [["Rb", "4i", 0.206, 0, 0.8166], ["Rb", "4i", 0.3874, 0, 0.6021], ["Am", "2a", 0, 0, 0], ["O", "4i", 0.1633, 0, 0.2437], ["O", "4i", 0.4313, 0, 0.0809]], "relaxed_in": "r²SCAN", "starting_structure": "a guess, made by putting other elements into another crystal's structure, with its cell estimated from like compounds, by learned potentials and a fit to DFT's volumes"}, "ground_state": {"method": "r²SCAN", "program": "dft", "energy_above_hull_meV_per_atom": 7, "magnetic_order": "ferromagnetic", "kind_of_order_is_decided_in_this_method": false}, "notes_on_the_results": {"notes": ["The plasma frequency is 0.32 eV along b, 0.13 at 6° from a and 0.10 at 6° from the normal to the ab plane, with a root mean square of 0.20.", "The resistivity times λ is 764 × 10⁻¹⁶ Ω m² along b, 3700 at 7° from a and 6800 at 7° from the normal to the ab plane, with a harmonic mean of 1700. A product of over 999 isn't given as a value, since it is only rough, and the k-mesh's noise can make it far too low.", "The mean plasma frequency is 0.19 eV for the majority spin and 0.06 eV for the minority spin, which add in squares. In these sums the two spins have 0.02 and 0.00 states per eV and atom. With one relaxation time, the current's spin polarisation is 81%, in favour of the majority spin.", "A plasma frequency under 0.2 eV may be mostly the k-mesh's noise.", "In this method it has few carriers, whose number rests on a slight overlap of the bands, so these figures are only rough.", "The remaining notes are on the crystal's structure and ground state.", "The crystal lies 7 meV per atom above another structure of this formula, one built by analogy with a form of Rb₄PuO₄, in space group C2/m too but 35% larger in volume.", "The ground state's moments on americium are the spins alone, without the orbital moments that spin–orbit coupling brings. The real moments on americium, and their order, may be quite different, or they may vanish.", "The magnetic order is undecided, since the lowest states are too close to rank with confidence.", "r²SCAN puts the filled 5f levels of americium too high and the empty ones too low, which can close a gap, and then makes its magnetic order unreliable. Such salts are usually insulators, so the real crystal may well have a gap."]}, "run_times": {"this_property": ["r²SCAN single point with band energies, 5 runs (9 atoms, 640 k-points, spin-polarised): from 57 s (bands at 295 k-points) to 2.4 min (bands at 850 k-points) on 16 vCPUs (Intel Xeon), summing to 7.0 min.", "BoltzTraP2, band interpolation and Boltzmann transport, 3 runs (9 atoms, 3 bands): from 2 s (111 irreducible k-points) to 4 s (850 irreducible k-points) on 4 vCPUs (AMD EPYC), summing to 9 s.", "Together these used 1.9 vCPU-hours."]}}